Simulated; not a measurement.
{"formula": "Ca2B5O9Br", "space_group": "Pnn2", "property": "effective masses", "method": {"name": "r²SCAN without spin–orbit coupling or phonons, as the bare bands' conductivity masses, averaged over each edge's carriers at 300 K", "program": "The DFT code and BoltzTraP2 26.3.1", "known_error": "We have no test on bands as narrow as its holes', whose masses depend strongly on the functional, and whose real carriers often hop as small polarons, while in our tests the electrons' masses of 12 semiconductors were 8% off HSE06's."}, "notes": ["A carrier's mass is the harmonic mean over directions.", "The distance to the next band is the least at one k-point, among the states within 0.1 eV of the edge.", "Coordinates of k are in the reciprocal axes of the conventional cell.", "The remaining notes are on the crystal's structure and ground state.", "The gap in r²SCAN is typically 20 to 30% too narrow, by our tests."], "values": {"electron_mass_mₑ": 0.65, "electron_masses_by_direction_mₑ": {"along a": 0.63, "along b": 0.64, "along c": 0.7}, "electron_density_of_states_mass_mₑ": 0.63, "effective_density_of_conduction_states_at_300_K_per_cm3": 1.3e+19, "conduction_bottom_at": "Γ", "distance_to_the_next_conduction_band_eV": 0.36, "hole_mass_mₑ": 7.0, "hole_masses_by_direction_mₑ": {"along a": 3.9, "along b": 9.6, "along c": 15}, "hole_density_of_states_mass_mₑ": 6.5, "effective_density_of_valence_states_at_300_K_per_cm3": 4.1e+20, "valence_top_at": "zone-boundary point k = (0.5, 0.5, 0.5)", "distance_to_the_next_valence_band_eV": 0.0}, "structure": {"cell": {"a": 11.272, "b": 11.417, "c": 6.269}, "sites": [["Ca", "4c", 0.0364, 0.2476, 0], ["Ca", "4c", 0.2456, 0.4662, 0.332], ["B", "4c", 0.0159, 0.7672, 0.4555], ["B", "4c", 0.1812, 0.7269, 0.6917], ["B", "4c", 0.2067, 0.1916, 0.5182], ["B", "4c", 0.2244, 0.8053, 0.3318], ["B", "4c", 0.2465, 0.5265, 0.7909], ["O", "4c", 0.0516, 0.7396, 0.6562], ["O", "4c", 0.0961, 0.7859, 0.2958], ["O", "4c", 0.0996, 0.2287, 0.3954], ["O", "4c", 0.1951, 0.7523, 0.9146], ["O", "4c", 0.2023, 0.2111, 0.7447], ["O", "4c", 0.2169, 0.6062, 0.6348], ["O", "4c", 0.2197, 0.0613, 0.4897], ["O", "4c", 0.2399, 0.4138, 0.7229], ["O", "4c", 0.2486, 0.8119, 0.5619], ["Br", "2a", 0, 0, 0.9242], ["Br", "2b", 0, 0.5, 0.1584]], "relaxed_in": "r²SCAN", "starting_structure": "a measured one from the Crystallography Open Database"}, "ground_state": {"method": "r²SCAN", "program": "dft", "energy_above_hull_meV_per_atom": 0, "magnetic_order": "none"}, "run_times": {"this_property": ["r²SCAN single point with band energies, 7 runs (68 atoms, 12 k-points): from 19 s (bands at 4 k-points) to 7.3 min (bands at 320 k-points) on 16 vCPUs (AMD EPYC), summing to 23 min.", "BoltzTraP2, band interpolation and Boltzmann transport (68 atoms, 12 bands, 354 irreducible k-points): 6 s on 4 vCPUs (Intel Xeon).", "Together these used 6.2 vCPU-hours."]}}